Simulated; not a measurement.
{"formula": "Cu", "space_group": "Fm-3m", "property": "relaxed structure and ground state", "method": {"name": "rVV10", "program": "VASP 6.6.1", "in_general": "The crystal is relaxed with density functional theory in VASP, a plane-wave PAW code, using rVV10, a nonlocal van der Waals functional, with spin. DFT starts from a learned potential's guess (PET-MAD or PET-OMat) where that lies near the starting structure, and from the starting structure too where the guess goes far. A few collinear magnetic orders are tried wherever a moment survives, and the relaxation keeps the starting symmetry unless such an order lowers it. All this is at 0 K, for perfectly ordered crystals, without zero-point energy, spin–orbit coupling or a Hubbard U. VASP gives the energies, forces and stresses, and our own optimiser moves the atoms and the cell, with the stress corrected for the finite cutoff."}, "values": {"volume_Å3_per_atom": 12.14, "density_g_per_cm3": 8.69, "formation_energy_eV_per_atom": 0.0, "band_gap_eV": 0.0, "magnetic_order": "none"}, "structure": {"cell": {"a": 3.648}, "sites": [["Cu", "4a", 0, 0, 0]], "relaxed_in": "rVV10", "starting_structure": "a measured one from the Crystallography Open Database", "before_relaxation": {"space_group": "Fm-3m", "cell": {"a": 3.613}, "sites": [["Cu", "4a", 0, 0, 0]]}}, "measured": ["Measured at 293 K: a = 3.613 Å (Suh et al., Journal of Materials Science, 1988; COD 9013014). The relaxed volume is 2.9% larger."], "notes_on_the_results": {"notes": ["Relaxed Cu: space group Fm-3m, 1 atom in the primitive cell, 12.14 Å³ per atom, 8.69 g/cm³", "Neighbours: Cu has 12 Cu at 2.58 Å [cuboctahedron].", "Formation energy: 0.000 eV per atom, from fcc Cu (space group Fm-3m).", "Magnetism: no moments. No lower state came from starting with parallel spins.", "Band gap (rVV10): none, so it is a metal. The density of states at the Fermi level, averaged over about 0.1 eV, is 0.30 per eV per atom."]}, "run_times": {"this_calculation": ["VASP, rVV10 single point, 3 runs (1 atom, light settings): from 8 s (7×7×7 k-mesh, spin-polarised) to 11 s (15×15×15 k-mesh, spin-polarised) on 16 vCPUs, summing to 27 s.", "The learned potential PET-OMat, finite-difference Hessian to precondition DFT's relaxation, 2 runs (1 atom): 9 s each on 4 vCPUs (AMD EPYC).", "VASP, rVV10 relaxation, 2 runs (1 atom, 3 steps): 28 s (16×16×16 k-mesh) and 35 s (21×21×21 k-mesh) on 16 vCPUs (AMD EPYC).", "VASP, rVV10 single point with band energies (1 atom, 15×15×15 k-mesh, bands at 256 k-points): 14 s on 16 vCPUs (AMD EPYC).", "Together these used 29 vCPU-minutes."]}}